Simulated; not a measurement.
{"formula": "As2Te3", "space_group": "P2_1/m", "property": "electric field gradients and quadrupole couplings", "method": {"name": "r²SCAN+rVV10", "program": "dft", "known_error": "In our tests on 74 crystals, 83 quadrupole couplings of various elements lay typically 10% from the measured ones, and within 25% four times in five, though small ones can be far off."}, "notes": ["The gradients are for atoms at rest. Vzz is the tensor's principal value of largest size. A coupling is the size of eQVzz/h, for the isotope's tabulated quadrupole moment Q (Stone, IAEA, INDC(NDS)-0833, 2021). A site's number counts its element's sites in the structure's order.", "Spin–orbit coupling is left out, which can move the gradients at and beside Te. In our tests it moved some heavy elements' by next to nothing, and Bi's in Bi₂Se₃ by over half.", "The remaining notes are on the crystal's structure and ground state.", "A real form can lie above another if it is made at high pressure or temperature. DFT can also misrank two forms, as r²SCAN puts rutile above anatase, and hcp Co above bcc.", "The ground state's band edges weren't searched for again with spin–orbit coupling, so its gap with that may be too wide. The ground state's two gaps alone don't show whether spin–orbit coupling has inverted the bands.", "With spin–orbit coupling a gap in r²SCAN+rVV10 is usually too narrow, unless the bands are inverted, so it needn't be nearer the real one than the gap without."], "caution": "Some of these results are doubtful; see the notes after them.", "structure": {"cell": {"a": 7.008, "b": 16.234, "c": 10.328, "beta": 103.06}, "sites": [["As", "2e", 0.386, 0.25, 0.2093], ["As", "2e", 0.6016, 0.25, 0.8171], ["As", "4f", 0.1007, 0.1293, 0.821], ["As", "4f", 0.1053, 0.6209, 0.8076], ["As", "4f", 0.4005, 0.5091, 0.177], ["Te", "2a", 0, 0, 0], ["Te", "2e", 0.208, 0.25, 0.6577], ["Te", "2e", 0.7707, 0.25, 0.3475], ["Te", "2e", 0.9923, 0.25, 0.9927], ["Te", "4f", 0.2181, 0.0007, 0.6581], ["Te", "4f", 0.2716, 0.1243, 0.3479], ["Te", "4f", 0.2895, 0.6249, 0.342], ["Te", "4f", 0.4941, 0.1256, 0.993]], "relaxed_in": "r²SCAN+rVV10", "starting_structure": "a calculated one from the Materials Project"}, "values": {"sites": {"As1": {"Vzz_1e21_V_per_m2": -2.58, "asymmetry": 0.17, "Vzz_axis": "along c", "isotope": "75As", "quadrupole_coupling_size_MHz": 19.4, "highest_NQR_line_MHz": 9.75}, "As2": {"Vzz_1e21_V_per_m2": 2.1, "asymmetry": 0.02, "Vzz_axis": "at 62° to its shortest bond (to Te)", "isotope": "75As", "quadrupole_coupling_size_MHz": 15.8, "highest_NQR_line_MHz": 7.88}, "As3": {"Vzz_1e21_V_per_m2": 2.51, "asymmetry": 0.78, "Vzz_axis": "at 71° to its shortest bond (to Te)", "isotope": "75As", "quadrupole_coupling_size_MHz": 18.8, "highest_NQR_line_MHz": 10.3}, "As4": {"Vzz_1e21_V_per_m2": 2.95, "asymmetry": 0.58, "Vzz_axis": "towards a neighbouring Te", "isotope": "75As", "quadrupole_coupling_size_MHz": 22.2, "highest_NQR_line_MHz": 11.7}, "As5": {"Vzz_1e21_V_per_m2": 2.87, "asymmetry": 0.87, "Vzz_axis": "at 67° to its shortest bond (to Te)", "isotope": "75As", "quadrupole_coupling_size_MHz": 21.6, "highest_NQR_line_MHz": 12.1}, "Te1": {"Vzz_1e21_V_per_m2": 8.82, "asymmetry": 0.95}, "Te2": {"Vzz_1e21_V_per_m2": -10.9, "asymmetry": 0.3}, "Te3": {"Vzz_1e21_V_per_m2": 18.0, "asymmetry": 0.68}, "Te4": {"Vzz_1e21_V_per_m2": 9.33, "asymmetry": 0.59}, "Te5": {"Vzz_1e21_V_per_m2": 20.3, "asymmetry": 0.81}, "Te6": {"Vzz_1e21_V_per_m2": -34.2, "asymmetry": 0.51}, "Te7": {"Vzz_1e21_V_per_m2": 12.4, "asymmetry": 0.56}, "Te8": {"Vzz_1e21_V_per_m2": 10.2, "asymmetry": 0.88}}}, "ground_state": {"method": "r²SCAN+rVV10", "program": "dft", "energy_above_hull_meV_per_atom": 16, "magnetic_order": "none"}, "notes_on_the_results": {"notes": ["By Löwdin's projections, As1's p orbital along the axis of Vzz holds 1.06 electrons, and the two across it 1.00 each on average; As4's p orbital along the axis of Vzz holds 1.00 electrons, and the two across it 1.02 each on average; As5's p orbital along the axis of Vzz holds 0.98 electrons, and the two across it 1.02 each on average. These counts move charge from anions to cations, so they compare only between sites with like neighbours, and to about 0.03 electron. In our tests an imbalance of under 0.2 electron followed the gradient poorly.", "Where the asymmetry is near 1, Vzz's sign and axis say little.", "The remaining notes are on the crystal's structure and ground state.", "The crystal lies 16 meV per atom above another structure of this formula, a measured one (COD 9017478) in space group C2/m, whose strongest bonds, judged by their lengths, form chains.", "In r²SCAN+rVV10, a gap as narrow as this crystal's is often half the real one, or less."]}, "run_times": {"this_property": ["r²SCAN+rVV10 single point with electric field gradients (40 atoms, 40 k-points): 46 s on 16 vCPUs (AMD EPYC).", "r²SCAN+rVV10 single point (40 atoms, 40 k-points): 84 s on 16 vCPUs (AMD EPYC).", "Together these used 35 vCPU-minutes."]}}